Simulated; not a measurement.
{"formula": "MgGaAlO4", "space_group": "P4_122", "property": "electric field gradients and quadrupole couplings", "method": {"name": "r²SCAN", "program": "dft", "known_error": "In our tests on 74 crystals, 83 quadrupole couplings of various elements lay typically 10% from the measured ones, and within 25% four times in five, though small ones can be far off."}, "notes": ["The gradients are for atoms at rest. Vzz is the tensor's principal value of largest size. A coupling is the size of eQVzz/h, for the isotope's tabulated quadrupole moment Q (Stone, IAEA, INDC(NDS)-0833, 2021). A site's number counts its element's sites in the structure's order.", "The remaining notes are on the crystal's structure and ground state.", "The gap in r²SCAN is typically 20 to 30% too narrow, by our tests."], "caution": "Some of these results are doubtful; see the notes after them.", "values": {"sites": {"Mg": {"Vzz_1e21_V_per_m2": 0.032, "asymmetry": 0.11, "isotope": "25Mg", "quadrupole_coupling_size_MHz": 0.156, "highest_NQR_line_MHz": 0.047}, "Ga": {"Vzz_1e21_V_per_m2": -2.74, "asymmetry": 0.08, "isotope": "69Ga", "quadrupole_coupling_size_MHz": 11.3, "highest_NQR_line_MHz": 5.67}, "Al": {"Vzz_1e21_V_per_m2": -0.69, "asymmetry": 0.05, "Vzz_axis": "at 46° to its shortest bond (to O)", "isotope": "27Al", "quadrupole_coupling_size_MHz": 2.44, "highest_NQR_line_MHz": 0.732}, "O1": {"Vzz_1e21_V_per_m2": -2.12, "asymmetry": 0.7, "isotope": "17O", "quadrupole_coupling_size_MHz": 1.31, "highest_NQR_line_MHz": 0.365}, "O2": {"Vzz_1e21_V_per_m2": 2.02, "asymmetry": 0.82, "isotope": "17O", "quadrupole_coupling_size_MHz": 1.25, "highest_NQR_line_MHz": 0.34}}}, "structure": {"cell": {"a": 5.811, "c": 8.202}, "sites": [["Mg", "4c", 0.2501, 0.2501, 0.375], ["Ga", "4a", 0, 0.2557, 0], ["Al", "4b", 0.5, 0.2559, 0], ["O", "8d", 0.0301, 0.258, 0.7579], ["O", "8d", 0.2581, 0.4798, 0.9835]], "relaxed_in": "r²SCAN", "starting_structure": "a calculated one from the Open Quantum Materials Database"}, "ground_state": {"method": "r²SCAN", "program": "dft", "energy_above_hull_meV_per_atom": 30, "magnetic_order": "none"}, "notes_on_the_results": {"notes": ["Among the atoms of Al, Vzz lies along 4 different directions.", "By Löwdin's projections, Al's p orbital along the axis of Vzz holds 0.42 electrons, and the two across it 0.44 each on average. These counts move charge from anions to cations, so they compare only between sites with like neighbours, and to about 0.03 electron. In our tests an imbalance of under 0.2 electron followed the gradient poorly.", "Where the asymmetry is near 1, Vzz's sign and axis say little.", "The remaining notes are on the crystal's structure and ground state.", "The crystal lies 30 meV per atom above another structure of this formula, one from OQMD in space group P4_122 too but with its atoms arranged differently."]}, "run_times": {"this_property": ["r²SCAN single point with electric field gradients (28 atoms, 150 k-points): 30 s on 4 vCPUs (AMD EPYC).", "r²SCAN single point (28 atoms, 150 k-points): 45 s on 4 vCPUs (AMD EPYC).", "Together these used 5.0 vCPU-minutes."]}}